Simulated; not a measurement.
{"formula": "C", "space_group": "R-3m", "property": "one free layer's structure and bands, and the energy to peel it off the crystal", "method": {"name": "r²SCAN+rVV10, with HSE06 for the gap that is marked so", "program": "dft", "known_error": "In our tests its exfoliation energies lay within the wide scatter of measurements for three crystals and 35% under the one measurement for a fourth, the gaps of 11 monolayers were on average a fifth narrower than tunnelling spectra give on a substrate (which itself narrows them), and the ionisation energies of three dichalcogenides were within 0.15 eV of the usual values on a substrate, so that with the narrow gaps their affinities came out 0.4 to 0.6 eV too large, while wide-gap BN's ionisation energy was 1.5 eV too small. Those tests were all without HSE06."}, "notes": ["The layer's values leave out spin–orbit coupling.", "The shortest contact between the crystal's layers is C–C.", "The layer was relaxed with about 14 Å of vacuum between its images, keeping its symmetry, and wasn't tested for distortions or unstable vibrations. Its cell is converged to about 0.3% by its stress, with any steps made between relaxations in fixed cells.", "The space group and the ground state are the bulk crystal's, as are the sizes of the errors in the later notes, though their warnings about the method hold for the layer too.", "The remaining notes are on the crystal's structure and ground state.", "The measured crystal that matches it was made under high pressure, and may be only metastable at normal pressure.", "A real form can lie above another if it is made at high pressure or temperature. DFT can also misrank two forms, as r²SCAN puts rutile above anatase, and hcp Co above bcc."], "caution": "Some of these results are doubtful; see the notes after them.", "values": {"exfoliation_energy_meV_per_Å2": 15.7, "exfoliation_energy_meV_per_atom": 19, "layer_band_gap_eV": 0.96, "layer_gap_is_direct": false, "layer_least_direct_gap_eV": 1.08, "layer_valence_top_at": "Γ", "layer_conduction_bottom_at": "M", "layer_band_gap_hse06_eV": 1.49, "layer_ionisation_energy_eV": 5.35, "layer_electron_affinity_eV": 4.39, "layer_magnetic_order": "none", "layer_thickness_between_outermost_nuclei_Å": 6.25, "layer_strain_when_freed_percent": 0.0, "layer_spacing_in_the_crystal_Å": 8.17, "shortest_contact_between_layers_Å": 3.38}, "structure": {"free_layer": {"layer_group_in_its_standard_setting": "p-3m1", "cell": {"a": 9.15, "b": 9.15, "gamma": 120.0}, "columns": ["element", "x", "y", "height_Å"], "atoms": [["C", 0.0019, 0.1565, -3.123], ["C", 0.0019, 0.8454, -3.123], ["C", 0.1546, 0.1565, -3.123], ["C", 0.1546, 0.9981, -3.123], ["C", 0.8435, 0.8454, -3.123], ["C", 0.8435, 0.9981, -3.123], ["C", 0.291, 0.0165, -2.324], ["C", 0.291, 0.2745, -2.324], ["C", 0.7255, 0.0165, -2.324], ["C", 0.7255, 0.709, -2.324], ["C", 0.9835, 0.2745, -2.324], ["C", 0.9835, 0.709, -2.324], ["C", 0.3796, 0.1898, -1.8], ["C", 0.8102, 0.1898, -1.8], ["C", 0.8102, 0.6204, -1.8], ["C", 0.1188, 0.3916, -1.569], ["C", 0.1188, 0.7272, -1.569], ["C", 0.2728, 0.3916, -1.569], ["C", 0.2728, 0.8812, -1.569], ["C", 0.6084, 0.7272, -1.569], ["C", 0.6084, 0.8812, -1.569], ["C", 0.4517, 0.2258, -0.579], ["C", 0.7742, 0.2258, -0.579], ["C", 0.7742, 0.5483, -0.579], ["C", 0.0944, 0.4605, -0.279], ["C", 0.0944, 0.6339, -0.279], ["C", 0.3661, 0.4605, -0.279], ["C", 0.3661, 0.9056, -0.279], ["C", 0.5395, 0.6339, -0.279], ["C", 0.5395, 0.9056, -0.279], ["C", 0.4605, 0.0944, 0.279], ["C", 0.4605, 0.3661, 0.279], ["C", 0.6339, 0.0944, 0.279], ["C", 0.6339, 0.5395, 0.279], ["C", 0.9056, 0.3661, 0.279], ["C", 0.9056, 0.5395, 0.279], ["C", 0.2258, 0.4517, 0.579], ["C", 0.2258, 0.7742, 0.579], ["C", 0.5483, 0.7742, 0.579], ["C", 0.3916, 0.1188, 1.569], ["C", 0.3916, 0.2728, 1.569], ["C", 0.7272, 0.1188, 1.569], ["C", 0.7272, 0.6084, 1.569], ["C", 0.8812, 0.2728, 1.569], ["C", 0.8812, 0.6084, 1.569], ["C", 0.1898, 0.3796, 1.8], ["C", 0.1898, 0.8102, 1.8], ["C", 0.6204, 0.8102, 1.8], ["C", 0.0165, 0.291, 2.324], ["C", 0.0165, 0.7255, 2.324], ["C", 0.2745, 0.291, 2.324], ["C", 0.2745, 0.9835, 2.324], ["C", 0.709, 0.7255, 2.324], ["C", 0.709, 0.9835, 2.324], ["C", 0.1565, 0.0019, 3.123], ["C", 0.1565, 0.1546, 3.123], ["C", 0.8454, 0.0019, 3.123], ["C", 0.8454, 0.8435, 3.123], ["C", 0.9981, 0.1546, 3.123], ["C", 0.9981, 0.8435, 3.123]], "relaxed_in": "r²SCAN+rVV10"}, "bulk_crystal": {"cell": {"a": 9.15, "c": 24.509}, "sites": [["C", "18h", 0.1074, 0.8926, 0.1431], ["C", "18h", 0.1435, 0.8565, 0.0932], ["C", "36i", 0.0018, 0.1563, 0.3727], ["C", "36i", 0.0165, 0.291, 0.5947], ["C", "36i", 0.0328, 0.2389, 0.822], ["C", "36i", 0.0583, 0.4521, 0.8974]], "relaxed_in": "r²SCAN+rVV10", "starting_structure": "a measured one from the Crystallography Open Database"}}, "ground_state": {"method": "r²SCAN+rVV10", "program": "dft", "energy_above_hull_meV_per_atom": 436, "magnetic_order": "none"}, "notes_on_the_results": {"notes": ["Where the edges lie is less sure than the gap, since other valleys may come close.", "In HSE06, by the DFT code, at the same positions and without spin–orbit coupling, the layer's gap is 1.49 eV, indirect by 0.12 eV. The crystal's gap in HSE06 is 1.32 eV.", "The remaining notes are on the crystal's structure and ground state.", "Another structure of this formula, a measured one (COD 1200018) in space group R-3m too but with its atoms arranged differently, lies 436 meV per atom below the crystal.", "At its size, the gap in r²SCAN+rVV10 is typically 20 to 40% too narrow, by our tests, and can be under half the real one."]}, "run_times": {"this_property": ["r²SCAN+rVV10 single point, 6 runs (60 atoms): from 10 s (16 k-points, cell with vacuum) to 25 s (80 k-points) on 16 vCPUs (AMD EPYC), summing to 1.9 min.", "r²SCAN+rVV10 relaxation in a fixed cell, 2 runs (60 atoms, 16 k-points, cell with vacuum): 16 s (6 steps) and 20 s (5 steps) on 16 vCPUs (AMD EPYC).", "r²SCAN+rVV10 single point with band energies, 2 runs (60 atoms, 16 k-points, cell with vacuum): 35 s (bands at 32 k-points) and 43 s (bands at 39 k-points) on 16 vCPUs (AMD EPYC).", "HSE06 single point with band energies (60 atoms, 4 k-points, bands at 5 k-points, cell with vacuum): 50 s on 32 vCPUs (AMD EPYC).", "HSE06 single point with band energies (60 atoms, 3×3×3 k-mesh, bands at 3 k-points): 59 s on 16 vCPUs (AMD EPYC).", "Together these used 1.7 vCPU-hours."]}}